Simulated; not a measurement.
{"material": "A free film of brookite (Pbca) TiO2 with (001) faces, 6 layers of cations thick, at its crystal's own lattice, with 3 × (H2O taken up) on each face of the cell", "series": ["A free film of brookite (Pbca) TiO2 with (001) faces, 6 layers of cations thick, at its crystal's own lattice, with both faces ended alike. What changes is the ending.", "A free film of brookite (Pbca) TiO2 with (001) faces, 6 layers of cations thick, at its crystal's own lattice, with n × (H2O taken up) on each face of the cell. What changes is the number n."], "method": "Plane-wave PAW DFT in VASP 6.6.1, with static nuclei and a 600 eV cutoff, on a neutral periodic film of Ti24O54H12 with 14 Å of vacuum and a dipole correction. It was cut from the crystal's r²SCAN+rVV10 structure (indexed on a cell of 9.167, 5.441 and 5.123 Å at 90.0°, 90.0° and 90.0°), with a face of 5.441 × 9.167 Å at 90.0°. Energies are on a 2×1 k-mesh that is shifted off Γ. Levels are on a 2×2 one with Γ, which can miss a band's edge, and so are HSE06's energies, as differences from r²SCAN+rVV10's. One-shot HSE06 is HSE06's energy and levels on r²SCAN+rVV10's orbitals, without self-consistency. There is no vibrational energy, substrate or electrode. The learned potential PET-MAD, with an electrostatic term of ours, relaxed 876 arrangements of a face on 2 cuts of the crystal, with the inside held, and then 64 whole films. It also relaxed 2 starts made from the forms that like films take at another thickness or strain, in a smaller cell or in a like compound. This film comes from such a start. With steps from PET-MAD, r²SCAN+rVV10 relaxed 9 structures, and this is the lowest that keeps the phase. The others ended +0.01, +0.07, +0.12, +0.24, +0.24, +0.34, +0.37 and +0.40 eV from it. No larger cell was searched, and no other phase unless this film or a like one fell into it. Every atom was free, with no symmetry. The other functionals' values are single points on that structure and on its crystal's. By our own marks, a film keeps its phase if at most a twentieth of its middle layers' bonds break, as few are new, and as vectors they lie within 0.35 Å of the crystal's on average. A bond that moves by over 1.2 Å counts as broken.", "known_errors": ["r²SCAN+rVV10's adsorption energies of water, with no vibrations, against 10 heats measured on oxides' powders: 39% off on average (our mark is 25%), and 10 are too large in size; the changes between them are 59% off (mark 50%), and 26 of 33 go the right way. This missed our marks.", "r²SCAN+rVV10's adsorption energies of water and ammonia, with no vibrations, against 6 from thermal desorption off single faces of TiO2 and MgO: 24% off on average (our mark is 25%), and 5 are too large in size; the changes between them are 40% off (mark 50%), and 6 of 6 go the right way. This met our marks.", "r²SCAN+rVV10's surface energies with water, against 7 measured on powders: 62% off on average (our mark is 25%), and 0 are too large in size; the changes between them are 92% off (mark 50%), and 13 of 17 go the right way. This missed our marks.", "The crystals' ionisation energies in HSE06, one-shot or self-consistent, against 9 from photoemission on oxides and GaN: 7% off on average (our mark is 10%), and 3 are too large in size; the changes between them are 71% off (mark 50%), and 24 of 27 go the right way. This missed our marks.", "A search with twice the effort, from another seed, found a lower form, by over 0.02 J/m², in 3 of 34 films with an ending or moved ions that keep their phase. The largest gain was 0.09 J/m², or 8% of their mean surface energy.", "The records give the forms so found, but a film with no such start may have missed as much.", "With hydrogen on the faces, the levels depend on which of several nearly tied arrangements is lowest. In 33 of our first 94 watered films with several forms, those within 0.1 eV of each other differed by over 0.5 eV in the vacuum's step, and by up to 1.9 eV, or 30% of an ionisation energy.", "In PBEsol, Quantum ESPRESSO's energies for each area differ from VASP's by 1.1% on average, in 82 of our bare films.", "On average over the 83 of our bare TiO2 films that had both, one-shot HSE06 differs from self-consistent HSE06 by 1.2% in the energy for each area, -0.04 eV (-0.4%) in the ionisation energy and +0.40 eV (+10.1%) in the gap.", "All these functionals put the anatase, brookite and α-PbO₂-type crystals under rutile, but calorimetry has the first two 27 and 7 meV per cation over it (Ranade et al., 2002), so comparisons of TiO2's phases are biased against rutile."], "thickness_at_the_crystal's_density_nm": 1.54, "r²SCAN+rVV10_phase": "Of the 72 bonds that its middle has as cut, it has broken 0, and it has made 0 new. As vectors they lie 0.04 Å from the crystal's. The coordination there is 5.7. So it keeps its phase.", "energies": {"about": "The film's energy over that of its crystal and the gases, for the area of its two faces, so it's their mean. The cell takes up 6 H2O, as free molecules at 0 K.", "surface_energy_J_per_m2": {"r²SCAN+rVV10": 0.07, "r²SCAN": -0.015, "PBEsol": -0.09, "LDA": -0.229, "one-shot HSE06": -0.007}, "the_compound's_usual_phase": "rutile (P4₂/mnm)", "the_film's_energy_over_that_phase's_crystal_and_the_gases_meV_per_cation": {"r²SCAN+rVV10": 2.5, "r²SCAN": -32.7, "PBEsol": -65.2, "LDA": -91.1, "one-shot HSE06": -44.5}, "its_own_crystal's_part_of_that_meV_per_cation": {"r²SCAN+rVV10": -15.8, "r²SCAN": -28.7, "PBEsol": -41.9, "LDA": -31.7, "one-shot HSE06": -42.7}, "coverage": "6.01 × (H2O taken up) per nm²", "energy_of_the_change_from_the_bare_film_eV": {"for": "each (H2O taken up)", "r²SCAN+rVV10": -1.29, "r²SCAN": -1.085, "PBEsol": -1.037, "LDA": -1.5, "one-shot HSE06": -0.828, "methods_agree_on_the_sign": "yes"}}, "r²SCAN+rVV10_stress": {"about": "The film's stress beyond its crystal's, as the mean of its two faces. It's positive where a face would shrink, and x is along the cell's first axis.", "surface_stress_N_per_m": {"xx": -1.01, "yy": -1.52, "xy": -0.01}}, "levels_eV": {"the_top's_vacuum_over_the_bottom's": {"r²SCAN+rVV10": -0.01, "r²SCAN": -0.01, "PBEsol": -0.01, "LDA": -0.01}, "about_the_edges": "Against the vacuum beside each face. The film's own edges are its last filled and first empty levels, wherever in the film they lie. The crystal's edges are those of the bulk, placed by the mean potential at the middle layers' cations, so they leave out surface states and confinement.", "the_film's_own_edges": {"r²SCAN+rVV10": {"top": {"ionisation_energy": 5.93, "electron_affinity": 3.11}, "bottom": {"ionisation_energy": 5.94, "electron_affinity": 3.11}, "gap": 2.83}, "one-shot HSE06": {"top": {"ionisation_energy": 6.63, "electron_affinity": 2.26}, "bottom": {"ionisation_energy": 6.63, "electron_affinity": 2.27}, "gap": 4.36}}, "the_crystal's_edges": {"r²SCAN+rVV10": {"top": {"ionisation_energy": 5.85, "electron_affinity": 3.14}, "bottom": {"ionisation_energy": 5.86, "electron_affinity": 3.14}, "gap": 2.72}, "one-shot HSE06": {"top": {"ionisation_energy": 6.54, "electron_affinity": 2.3}, "bottom": {"ionisation_energy": 6.55, "electron_affinity": 2.31}, "gap": 4.24}}, "change_in_the_crystal's_ionisation_energy_from_the_bare_film_as_the_faces'_mean": {"r²SCAN+rVV10": -2.97, "one-shot HSE06": -2.98, "methods_agree_on_the_sign": "yes"}}, "r²SCAN+rVV10_structure": {"about": "Coordinations are Hoppe's effective ones, with their weighted bond lengths. An anion's charge is Bader's, with its hydrogens'. A face's anions are those down to 1.2 Å under its outer layer of cations. As cut, each layer has cations at more than one height, and the spacings are between the layers' mean heights, not between single planes.", "space_group_within_0.05_A": "P2_1", "its_cut_leaves_two_like_faces": true, "the_crystal": {"coordination": 5.8, "bond_A": 1.943, "bader_charge_e": 2.35, "anions": ["16 O on 3 cations at 1.96 Å, -1.18 e"]}, "layers_of_cations_from_the_top": {"coordination": [5.2, 5.8, 5.7, 5.7, 5.8, 5.2], "bond_A": [1.912, 1.941, 1.942, 1.942, 1.941, 1.912], "bader_charge_e": [2.31, 2.35, 2.35, 2.35, 2.35, 2.31]}, "spacings_between_them_A": [2.547, 2.552, 2.547], "their_changes_from_the_crystal's_percent": [0.6, -0.6, -0.4, -0.6, 0.6], "each_face's_anions_and_any_foreign_ones_inside": {"top": ["3 O on 2 cations at 1.84 Å, -1.09 e", "4 O on 3 cations at 1.95 Å, -1.19 e", "1 OH on 1 cation at 1.92 Å, -0.64 e", "1 OH on 2 cations at 2.04 Å, -0.63 e", "2 OH2 on 1 cation at 2.16 Å, +0.03 e"], "bottom": ["3 O on 2 cations at 1.84 Å, -1.09 e", "4 O on 3 cations at 1.95 Å, -1.19 e", "1 OH on 1 cation at 1.92 Å, -0.64 e", "1 OH on 2 cations at 2.04 Å, -0.63 e", "2 OH2 on 1 cation at 2.16 Å, +0.03 e"]}, "cell_A": [[5.441, 0.0, 0.0], [0.0, 9.167, 0.0], [0.0, 0.0, 33.1]], "fractional_positions": {"H": "0.8389 0.1607 0.7878; 0.3608 0.4038 0.7844; 0.0215 0.2874 0.7708; 0.4700 0.9933 0.7368; 0.6844 0.8828 0.7333; 0.9631 0.6696 0.7175; 0.4635 0.3304 0.2826; 0.1844 0.1170 0.2667; 0.9700 0.0066 0.2632; 0.5214 0.7126 0.2292; 0.8604 0.5961 0.2156; 0.3384 0.8391 0.2122", "O": "0.8589 0.2321 0.7667; 0.2710 0.3517 0.7640; 0.6459 0.9806 0.7432; 0.1485 0.0010 0.7228; 0.6318 0.5043 0.7219; 0.8796 0.7402 0.7008; 0.3766 0.7616 0.6966; 0.0852 0.2778 0.6894; 0.5885 0.2170 0.6892; 0.3364 0.4876 0.6659; 0.8494 0.0103 0.6650; 0.8427 0.5109 0.6448; 0.3488 0.9908 0.6442; 0.6052 0.7298 0.6220; 0.1066 0.7717 0.6219; 0.3863 0.2698 0.6108; 0.8849 0.2300 0.6102; 0.1423 0.4907 0.5881; 0.6443 0.0087 0.5873; 0.6441 0.5101 0.5672; 0.1455 0.9895 0.5669; 0.8836 0.7314 0.5447; 0.3839 0.7681 0.5441; 0.6052 0.2308 0.5331; 0.1069 0.2695 0.5330; 0.3466 0.4903 0.5102; 0.8473 0.0104 0.5100; 0.3473 0.9897 0.4900; 0.8466 0.5099 0.4898; 0.1054 0.7690 0.4670; 0.6067 0.7303 0.4670; 0.8837 0.2322 0.4558; 0.3837 0.2690 0.4554; 0.6457 0.0104 0.4331; 0.1440 0.4899 0.4328; 0.1445 0.9913 0.4128; 0.6421 0.5093 0.4119; 0.3850 0.7703 0.3898; 0.8860 0.7306 0.3892; 0.6065 0.2281 0.3782; 0.1054 0.2699 0.3779; 0.8492 0.0094 0.3558; 0.3420 0.4894 0.3552; 0.3493 0.9898 0.3350; 0.8364 0.5124 0.3342; 0.0888 0.7827 0.3109; 0.5849 0.7219 0.3105; 0.8761 0.2385 0.3033; 0.3797 0.2598 0.2993; 0.1310 0.4955 0.2780; 0.6489 0.9987 0.2773; 0.1459 0.0193 0.2568; 0.7709 0.6485 0.2360; 0.3588 0.7678 0.2333", "Ti": "0.4096 0.3664 0.7107; 0.9032 0.1238 0.7105; 0.5880 0.6281 0.6764; 0.1312 0.8746 0.6758; 0.0826 0.3752 0.6361; 0.5956 0.1254 0.6347; 0.8977 0.6368 0.5964; 0.3988 0.8632 0.5947; 0.4015 0.3724 0.5606; 0.9056 0.1275 0.5591; 0.5946 0.6270 0.5174; 0.0896 0.8693 0.5171; 0.5897 0.1309 0.4829; 0.0945 0.3732 0.4827; 0.4055 0.8725 0.4409; 0.9017 0.6276 0.4394; 0.8991 0.1365 0.4053; 0.3973 0.3628 0.4035; 0.0958 0.8742 0.3653; 0.5824 0.6244 0.3639; 0.6313 0.1250 0.3242; 0.0877 0.3716 0.3235; 0.4032 0.8760 0.2895; 0.9094 0.6335 0.2893"}}, "notes_on_the_results": {"doubts": ["It lies on another cut of the crystal than the one that breaks the fewest bonds, on which it ended higher or left its phase. Like films may lie on either cut, and a difference between them can be mainly due to that."]}, "run_times": ["a crystal's r²SCAN+rVV10 relaxation in VASP, with steps from PET-MAD (24 atoms): 976 s on 16 vCPUs (Intel Xeon).", "a search of the faces with the learned potential PET-MAD, 7 runs (72 to 90 atoms): 166 to 893 s each on 16 vCPUs (AMD EPYC, Intel Xeon).", "a film's r²SCAN+rVV10 relaxation in VASP, with steps from PET-MAD, 5 runs (72 atoms): 1,091 to 1,334 s each on 16 vCPUs (AMD EPYC).", "a film's r²SCAN+rVV10 relaxation in VASP, with steps from PET-MAD, 9 runs (90 atoms): 455 to 5,039 s each on 32 vCPUs (AMD EPYC, Intel Xeon).", "relaxations with the learned potential PET-MAD, 6 runs (72 to 90 atoms): 18 to 48 s each on 8 vCPUs (AMD EPYC, Intel Xeon).", "a film's single points in VASP, in r²SCAN+rVV10, r²SCAN, PBEsol and the LDA, with Bader's charges by critic2 (90 atoms): 1,744 s on 32 vCPUs (Intel Xeon).", "a film's one-shot HSE06 single point in VASP, after one in r²SCAN+rVV10, 2 runs (72 to 90 atoms): 1,292 to 2,396 s each on 32 vCPUs (AMD EPYC, Intel Xeon).", "a crystal's single points in VASP, in r²SCAN+rVV10, r²SCAN, PBEsol and the LDA, with Bader's charges by critic2, 2 runs (6 to 24 atoms): 170 to 580 s each on 8 vCPUs (AMD EPYC).", "a crystal's one-shot HSE06 single point in VASP, after one in r²SCAN+rVV10, 2 runs (24 atoms): 318 to 511 s each on 16 vCPUs (AMD EPYC).", "a crystal's single points in VASP, in r²SCAN+rVV10, r²SCAN, PBEsol and the LDA, with Bader's charges by critic2 (24 atoms): 640 s on 16 vCPUs (AMD EPYC).", "a crystal's r²SCAN+rVV10 relaxation in VASP, with steps from PET-MAD (6 atoms): 218 s on 8 vCPUs (AMD EPYC).", "a crystal's one-shot HSE06 single point in VASP, after one in r²SCAN+rVV10 (6 atoms): 351 s on 8 vCPUs (AMD EPYC).", "a film's single points in VASP, in r²SCAN+rVV10, r²SCAN, PBEsol and the LDA, with Bader's charges by critic2 (72 atoms): 2,976 s on 16 vCPUs (AMD EPYC).", "a molecule's r²SCAN+rVV10 relaxation in VASP, and its single points in the other functionals (3 atoms): 457 s on 16 vCPUs (AMD EPYC)."]}